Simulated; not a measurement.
{"formula": "CaMoB4", "space_group": "P6/mmm", "property": "relaxed structure and formation energy", "method": {"name": "r²SCAN", "program": "dft", "known_error": "On alloys and other crystals with few anions or none in our tests, it missed measured formation enthalpies by 0.05 eV per atom and volumes by 1.5% on average. Its competing phases and elements may have used any of our builds. Put on one zero, their energies agreed within 0.13 meV per atom in nine of ten, but about one magnetic run in fifty ended in another state."}, "notes": ["A learned potential took the relaxation's first steps, and DFT finished it. No distortion of lower symmetry was looked for, except any that an order of spins or orbitals brings, so the crystal may be unstable against one.", "The hull is built from a list of measured and predicted phases of these elements, in the same method. Most of those were relaxed by a learned potential and then loosely by DFT, which in a few left the potential's cell as it was.", "In our tests the cohesive energies of 22 transition metals missed by 0.4 eV per atom on average, and a compound carries its elements' errors in proportion.", "The states at the Fermi level are averaged over about 0.1 eV.", "The formation energy is relative to fcc Ca, bcc Mo and α-rhombohedral B.", "Our list of phases has no other structure of this formula, so none was compared."], "structure": {"cell": {"a": 3.063, "c": 7.4}, "sites": [["Ca", "1a", 0, 0, 0], ["Mo", "1b", 0, 0, 0.5], ["B", "4h", "1/3", "2/3", 0.278]], "relaxed_in": "r²SCAN", "before_relaxation": {"source": "a calculated one from the Open Quantum Materials Database", "space_group": "P6/mmm", "cell": {"a": 3.071, "c": 7.379}, "sites": [["Ca", "1a", 0, 0, 0], ["Mo", "1b", 0, 0, 0.5], ["B", "4h", "1/3", "2/3", 0.2764]]}}, "values": {"formation_energy_eV_per_atom": -0.392, "energy_above_hull_meV_per_atom": 75, "cohesive_energy_eV_per_atom": 5.8, "band_gap_eV": 0.0, "states_at_fermi_level_per_eV_per_atom": 0.19, "unenhanced_sommerfeld_coefficient_mJ_per_K2_per_mol_of_atoms": 0.45, "density_g_per_cm3": 4.95, "volume_Å3_per_atom": 10.02, "magnetic_order": "none", "dimensions_of_bonding": 3, "is_polar": false, "nearest_neighbours_Å": {"B–B": 1.77, "Mo–B": 2.41, "Ca–B": 2.71}, "neighbours": {"Ca": "12 B at 2.71 Å and 6 Ca at 3.06 Å", "Mo": "12 B at 2.41 Å and 6 Mo at 3.06 Å", "B": "3 B at 1.77 Å, 3 Mo at 2.41 Å and 3 Ca at 2.71 Å"}, "shortest_distances_of_other_pairs_Å": {"Ca–Mo": 3.7}, "lowest_mixture_of_other_formulas": [{"formula": "CaB4", "space_group": "P4/mbm", "share_of_atoms": 0.625, "formation_energy_eV_per_atom": -0.466, "structure_is_from": "the Materials Project"}, {"formula": "MoB", "space_group": "I4_1/amd", "share_of_atoms": 0.333, "formation_energy_eV_per_atom": -0.525, "structure_is_from": "the Materials Project"}, {"formula": "Ca", "share_of_atoms": 0.042}], "energy_above_that_mixture_meV_per_atom": 75}, "notes_on_the_results": {"notes": ["No lower state came from starting with parallel or opposed spins.", "Its electrons could fill whole bands, but these overlap the next by at least 1.14 eV."]}, "run_times": {"relaxation_and_ground_state": ["The learned potential PET-MAD, first guess at the structure, which DFT may not use (6 atoms): 14 s on 4 vCPUs (AMD EPYC).", "r²SCAN single point, 8 runs: from 5 s (6 atoms, 192 k-points, spin-polarised) to 13 s (12 atoms, 360 k-points, spin-polarised, light settings) on 4 vCPUs, summing to 58 s.", "r²SCAN single point (12 atoms, 432 k-points, spin-polarised, light settings): 8 s on 16 vCPUs (AMD EPYC).", "r²SCAN relaxation, 2 runs (6 atoms): 10 s (1,792 k-points, 4 steps) and 11 s (720 k-points, 6 steps) on 4 vCPUs (AMD EPYC).", "r²SCAN single point with band energies (6 atoms, 1,014 k-points, bands at 260 k-points): 11 s on 4 vCPUs (Intel Xeon).", "Together these used 9.1 vCPU-minutes."]}}